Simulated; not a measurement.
{"material": "amorphous Mg₂P₂O₇ on Si", "family": "amorphous insulators on silicon, germanium and other cubic channels", "design": {"channel": "Si", "host": "P", "guest": "Mg", "share": 0.5, "nitrogen": 0}, "what": "one cell of amorphous Mg₂P₂O₇", "formula": "Mg22O77P22", "method": "Quenched from the melt with the learned potential PET-MAD, which also gave the vibrations, and relaxed with its cell in r²SCAN (our DFT code). The gap with vibrations is from one snapshot, so its difference from the gap at rest is noisy. A gap is at Γ. It passes over one filled level for every 20 anions, and up to as many empty ones that are spread over fewer than ten atoms. The optical permittivity is from r²SCAN in VASP.", "check_against_measurements": {"summary": "This method failed its check, against internal photoemission from one group on 12 channels and photoemission from seven groups on silicon. Between channels, a change in the insulator's conduction edge over the channel's valence edge was 0.68 eV off (root mean square), where 0.5 was allowed and predicting no change gives 0.70. A change of insulator was 0.69 eV off for electrons, against 0.64, and 0.87 for holes, against 0.92. Without silica, both were about twice as far off as predicting no change. Against internal photoemission, the conduction edges of insulators other than silica lay 0.5 eV too low on silicon, on average, and 0.5 eV too high on germanium. Barriers for holes were 0.7 eV too high on average, and Al₂O₃'s and HfO₂'s on silicon 0.9 to 2.3 eV too high. Nine of the alloy channels weren't compared, SiGe among them. The channel's gap, which the barrier for electrons subtracts, is unchecked, as are the density, the permittivity and the bonds.", "properties": {}}, "caveats": ["By our own rule, a cell is partly crystallised if its cations' strongest Bragg peak is over half a perfect crystal's. Glassy ones have 0.15 to 0.4 of it, and some lie between.", "The hybrid's gaps of these glasses can miss those of real films by about 2 eV either way. Silica's is 9.9 eV against a measured 8.9 (Afanas'ev and Stesmans, 2000)."], "quench_ps": 14.7, "partly_crystallised": false, "density_g_cm3": 2.443, "optical_permittivity_zz": 2.212, "gap_ev": {"r2scan": 5.304, "hse06": 6.438, "dielectric_dependent_pbe0": 9.28, "dielectric_dependent_pbe0_with_vibrations": 8.792}, "cations": {"Mg": {"anions_around": 4.864, "median_bond_angstrom": 2.036}, "P": {"anions_around": 4.0, "median_bond_angstrom": 1.538}}, "largest_force_left_ev_angstrom": 0.054, "structure_from_learned_potential": {"lattice_angstrom": [[11.956, 0.0, 0.0], [0.0, 11.956, 0.0], [0.0, 0.0, 11.956]], "sites_fractional": [["O", 0.0275, 0.1526, 0.6891], ["O", 0.0114, 0.3449, 0.1014], ["O", 0.9529, 0.7067, 0.6355], ["P", 0.1114, 0.1197, 0.5961], ["P", 0.2489, 0.8223, 0.2666], ["P", 0.5159, 0.2184, 0.6287], ["Mg", 0.7913, 0.0066, 0.478], ["O", 0.839, 0.8579, 0.5623], ["O", 0.0302, 0.7869, 0.0378], ["O", 0.8174, 0.6314, 0.0097], ["P", 0.8, 0.976, 0.8979], ["Mg", 0.8664, 0.7822, 0.0963], ["O", 0.2333, 0.5977, 0.732], ["P", 0.5047, 0.0462, 0.087], ["O", 0.0125, 0.4151, 0.9027], ["O", 0.4011, 0.086, 0.1553], ["Mg", 0.387, 0.226, 0.0168], ["O", 0.6367, 0.9786, 0.5317], ["Mg", 0.9699, 0.1127, 0.8352], ["O", 0.7464, 0.0406, 0.3118], ["O", 0.9991, 0.2641, 0.3178], ["Mg", 0.254, 0.0844, 0.2283], ["Mg", 0.3667, 0.0583, 0.5997], ["O", 0.4427, 0.6481, 0.4851], ["Mg", 0.7585, 0.4295, 0.1136], ["O", 0.1967, 0.3791, 0.9979], ["Mg", 0.5974, 0.5825, 0.7703], ["O", 0.4413, 0.5973, 0.7749], ["O", 0.3012, 0.6465, 0.9248], ["O", 0.0134, 0.4156, 0.5853], ["O", 0.0938, 0.003, 0.5529], ["O", 0.5333, 0.9247, 0.1015], ["Mg", 0.1176, 0.6685, 0.6463], ["O", 0.5786, 0.8715, 0.3589], ["O", 0.0551, 0.2035, 0.5019], ["O", 0.2137, 0.7407, 0.3595], ["O", 0.9255, 0.7241, 0.8527], ["Mg", 0.5675, 0.0711, 0.8355], ["O", 0.3732, 0.8288, 0.2642], ["O", 0.929, 0.9912, 0.372], ["O", 0.1968, 0.1834, 0.3454], ["O", 0.6306, 0.5939, 0.4103], ["Mg", 0.066, 0.6542, 0.3671], ["P", 0.3282, 0.6441, 0.8023], ["P", 0.1014, 0.2523, 0.3867], ["P", 0.5456, 0.3338, 0.8398], ["O", 0.9063, 0.0627, 0.1736], ["P", 0.4902, 0.4341, 0.139], ["O", 0.4447, 0.3391, 0.9142], ["O", 0.4411, 0.2083, 0.5305], ["O", 0.7892, 0.371, 0.5127], ["O", 0.2273, 0.7925, 0.5932], ["P", 0.077, 0.345, 0.9959], ["O", 0.7304, 0.6835, 0.8141], ["P", 0.2467, 0.847, 0.7104], ["Mg", 0.9311, 0.2228, 0.1785], ["P", 0.9046, 0.7525, 0.5239], ["O", 0.2042, 0.7795, 0.1506], ["O", 0.1431, 0.1116, 0.111], ["O", 0.6907, 0.9673, 0.8336], ["O", 0.2631, 0.1457, 0.942], ["O", 0.8333, 0.6662, 0.4663], ["O", 0.6097, 0.5786, 0.6089], ["P", 0.064, 0.4651, 0.4824], ["Mg", 0.8141, 0.5114, 0.421], ["O", 0.145, 0.3737, 0.4235], ["O", 0.8101, 0.8946, 0.9927], ["O", 0.8131, 0.3687, 0.9625], ["O", 0.4036, 0.5193, 0.1074], ["O", 0.8592, 0.524, 0.8263], ["O", 0.4742, 0.0762, 0.9652], ["P", 0.8844, 0.4008, 0.8641], ["O", 0.6183, 0.4349, 0.8277], ["O", 0.5298, 0.4766, 0.2688], ["O", 0.7393, 0.5163, 0.2624], ["P", 0.727, 0.2597, 0.4993], ["Mg", 0.9264, 0.2801, 0.6125], ["O", 0.8984, 0.9482, 0.8113], ["O", 0.6195, 0.2302, 0.8684], ["Mg", 0.6813, 0.1772, 0.2487], ["O", 0.6636, 0.2481, 0.3928], ["O", 0.8372, 0.8686, 0.2268], ["O", 0.1363, 0.8238, 0.7708], ["O", 0.1941, 0.937, 0.2934], ["O", 0.5996, 0.6711, 0.2132], ["Mg", 0.5304, 0.8183, 0.2181], ["Mg", 0.0693, 0.9287, 0.4133], ["O", 0.4369, 0.9072, 0.5135], ["P", 0.8555, 0.9887, 0.2632], ["Mg", 0.7214, 0.2134, 0.0074], ["Mg", 0.2686, 0.5277, 0.0231], ["Mg", 0.0337, 0.8593, 0.8904], ["O", 0.3424, 0.7768, 0.7681], ["O", 0.2891, 0.9638, 0.707], ["O", 0.1327, 0.5706, 0.5043], ["P", 0.5621, 0.8916, 0.4809], ["Mg", 0.3382, 0.769, 0.4776], ["O", 0.9799, 0.5018, 0.3915], ["O", 0.6412, 0.2505, 0.602], ["P", 0.0923, 0.7086, 0.1175], ["O", 0.4449, 0.3168, 0.1496], ["O", 0.6077, 0.1226, 0.1125], ["O", 0.017, 0.6985, 0.2193], ["O", 0.4887, 0.3125, 0.7159], ["O", 0.5066, 0.1065, 0.692], ["Mg", 0.8417, 0.8075, 0.7269], ["P", 0.8316, 0.6447, 0.8843], ["O", 0.0658, 0.2199, 0.9435], ["O", 0.814, 0.1692, 0.5303], ["O", 0.6014, 0.4419, 0.0778], ["P", 0.1509, 0.1147, 0.985], ["O", 0.6026, 0.7718, 0.5389], ["O", 0.2297, 0.1549, 0.61], ["P", 0.6224, 0.5684, 0.2795], ["P", 0.5638, 0.647, 0.5163], ["O", 0.0866, 0.0225, 0.9234], ["O", 0.8812, 0.3188, 0.7699], ["O", 0.1308, 0.5982, 0.075], ["O", 0.0057, 0.7825, 0.4493], ["O", 0.8257, 0.1008, 0.928], ["O", 0.7766, 0.2715, 0.1548]]}, "structure_after_r2scan": {"lattice_angstrom": [[11.43, 0.102, 0.137], [0.102, 11.693, -0.238], [0.137, -0.238, 12.459]], "sites_fractional": [["O", 0.0229, 0.1565, 0.6825], ["O", 0.9936, 0.3829, 0.1136], ["O", 0.9737, 0.6968, 0.6217], ["P", 0.0993, 0.1096, 0.587], ["P", 0.2673, 0.8191, 0.2612], ["P", 0.5123, 0.2195, 0.639], ["Mg", 0.7795, 0.9905, 0.4795], ["O", 0.8572, 0.8554, 0.5607], ["O", 0.037, 0.7913, 0.0492], ["O", 0.8179, 0.6574, 0.9922], ["P", 0.7963, 0.997, 0.8965], ["Mg", 0.8569, 0.7961, 0.0804], ["O", 0.2312, 0.5722, 0.7428], ["P", 0.5033, 0.0568, 0.0948], ["O", 0.0213, 0.4396, 0.9196], ["O", 0.3893, 0.0889, 0.1588], ["Mg", 0.3726, 0.2363, 0.0228], ["O", 0.6243, 0.9611, 0.5433], ["Mg", 0.9536, 0.1454, 0.8301], ["O", 0.7231, 0.0458, 0.3135], ["O", 0.0016, 0.2519, 0.3168], ["Mg", 0.2396, 0.0718, 0.2216], ["Mg", 0.3761, 0.0391, 0.601], ["O", 0.4337, 0.621, 0.4766], ["Mg", 0.8038, 0.4217, 0.1264], ["O", 0.2, 0.3804, 0.0243], ["Mg", 0.5774, 0.5995, 0.7547], ["O", 0.4282, 0.6697, 0.7105], ["O", 0.3755, 0.6078, 0.8912], ["O", 0.0447, 0.4352, 0.5858], ["O", 0.0638, 0.9954, 0.5391], ["O", 0.5467, 0.9361, 0.1056], ["Mg", 0.1234, 0.6171, 0.6378], ["O", 0.591, 0.8493, 0.3723], ["O", 0.0496, 0.2054, 0.5024], ["O", 0.2366, 0.7354, 0.3501], ["O", 0.9181, 0.7442, 0.8346], ["Mg", 0.5559, 0.0821, 0.8458], ["O", 0.3928, 0.8449, 0.2529], ["O", 0.8976, 0.9459, 0.3597], ["O", 0.1981, 0.1557, 0.3534], ["O", 0.6353, 0.5747, 0.4099], ["Mg", 0.0888, 0.6402, 0.3479], ["P", 0.3279, 0.6466, 0.7878], ["P", 0.1026, 0.2372, 0.388], ["P", 0.5212, 0.35, 0.8433], ["O", 0.9004, 0.0377, 0.1825], ["P", 0.5027, 0.431, 0.1374], ["O", 0.4132, 0.358, 0.9173], ["O", 0.4389, 0.2, 0.5441], ["O", 0.8108, 0.3631, 0.5293], ["O", 0.2122, 0.7696, 0.6181], ["P", 0.0712, 0.369, 0.0155], ["O", 0.7094, 0.6818, 0.8149], ["P", 0.2183, 0.848, 0.7217], ["Mg", 0.9463, 0.1976, 0.1758], ["P", 0.9133, 0.7396, 0.5202], ["O", 0.2278, 0.7693, 0.148], ["O", 0.1165, 0.1288, 0.1187], ["O", 0.6733, 0.9695, 0.8671], ["O", 0.2499, 0.1472, 0.9558], ["O", 0.8288, 0.6549, 0.4764], ["O", 0.6024, 0.5501, 0.5999], ["P", 0.0881, 0.4624, 0.4739], ["Mg", 0.8173, 0.4978, 0.4263], ["O", 0.1604, 0.3573, 0.4189], ["O", 0.8495, 0.9165, 0.9767], ["O", 0.8137, 0.3872, 0.963], ["O", 0.4347, 0.5316, 0.0991], ["O", 0.8676, 0.5348, 0.8217], ["O", 0.4714, 0.0882, 0.9791], ["P", 0.8927, 0.4182, 0.872], ["O", 0.5868, 0.4571, 0.8278], ["O", 0.5408, 0.469, 0.2617], ["O", 0.7598, 0.5072, 0.2665], ["P", 0.7311, 0.2583, 0.5082], ["Mg", 0.9417, 0.3041, 0.6237], ["O", 0.8824, 0.9864, 0.7959], ["O", 0.6003, 0.249, 0.8748], ["Mg", 0.681, 0.1945, 0.256], ["O", 0.671, 0.2684, 0.4035], ["O", 0.7769, 0.8631, 0.2065], ["O", 0.0929, 0.8781, 0.7609], ["O", 0.1861, 0.9263, 0.286], ["O", 0.6154, 0.6666, 0.2228], ["Mg", 0.5705, 0.8323, 0.2207], ["Mg", 0.0556, 0.9167, 0.3991], ["O", 0.4229, 0.8866, 0.5101], ["P", 0.8242, 0.974, 0.2598], ["Mg", 0.6997, 0.2416, 0.0211], ["Mg", 0.3104, 0.5125, 0.9965], ["Mg", 0.0167, 0.875, 0.9127], ["O", 0.2643, 0.7709, 0.8151], ["O", 0.2987, 0.9455, 0.7095], ["O", 0.1694, 0.5641, 0.4818], ["P", 0.5566, 0.8687, 0.4873], ["Mg", 0.3213, 0.7443, 0.4938], ["O", 0.9936, 0.4945, 0.395], ["O", 0.6383, 0.2651, 0.6086], ["P", 0.1146, 0.7019, 0.1036], ["O", 0.4294, 0.3259, 0.1475], ["O", 0.6, 0.1435, 0.1246], ["O", 0.0475, 0.6624, 0.2015], ["O", 0.4687, 0.3149, 0.7244], ["O", 0.5133, 0.1075, 0.6997], ["Mg", 0.9297, 0.8472, 0.7066], ["P", 0.8219, 0.6638, 0.8708], ["O", 0.0475, 0.2404, 0.9645], ["O", 0.805, 0.1525, 0.5282], ["O", 0.6227, 0.4048, 0.0834], ["P", 0.1294, 0.1286, 0.9958], ["O", 0.5926, 0.7493, 0.543], ["O", 0.2264, 0.1262, 0.5971], ["P", 0.6362, 0.5616, 0.2819], ["P", 0.5568, 0.6216, 0.5138], ["O", 0.0623, 0.039, 0.9337], ["O", 0.9055, 0.3252, 0.7837], ["O", 0.1647, 0.611, 0.0284], ["O", 0.012, 0.7612, 0.4358], ["O", 0.81, 0.1254, 0.9322], ["O", 0.7931, 0.2631, 0.1582]]}, "run_times": ["r²SCAN and HSE06 on the channel's crystal in our DFT code (8 atoms): 26 s on 16 vCPUs (Intel Xeon).", "melt, quench and vibrations of the glass with PET-MAD, 6 runs (121 atoms): 3,923 to 8,839 s each on 4 vCPUs (AMD EPYC).", "r²SCAN relaxation of the glass in our DFT code, 6 runs (121 atoms): 111 to 966 s each on 16 vCPUs (AMD EPYC, Intel Xeon).", "levels of the glass in our DFT code, once with HSE06 and twice with dielectric-dependent PBE0, 6 runs (121 atoms): 343 to 695 s each on 16 vCPUs (AMD EPYC, Intel Xeon).", "melt and quench of the insulator on the channel with PET-MAD, 10 runs (236 atoms): 563 to 3,127 s each on 16 vCPUs (AMD EPYC, Intel Xeon).", "r²SCAN relaxation of the stack in our DFT code, 10 runs (236 atoms): 130 to 416 s each on 16 vCPUs (AMD EPYC, Intel Xeon)."]}